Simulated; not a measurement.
{"formula": "Ta2IrAu", "space_group": "P4/mmm", "property": "orbital make-up of the electronic states", "method": {"name": "r²SCAN, with Löwdin's projections of the states", "program": "our DFT code", "known_error": "In our tests on 61 crystals, our DFT code and VASP agreed within 0.05 eV on a centre and 1 point on a share nine times in ten, but another choice of orbitals often changes a share by 10 to 60% of itself, and typically moves a centre by 0.1 eV, or by 0.3 for an early metal's d and 0.7 for a metal's p."}, "notes": ["Our DFT code projects the states on free atoms' orbitals, made orthogonal by Löwdin's method, and our own script averages over energy, so counts and shares are approximate.", "A shell's centre is the mean energy of the middle 80% of its filled states, over all its element's atoms, and its marks are the means around their 10% and 90% points. Its count includes its share of the bonds, so a formally empty shell has one too.", "Energies are from the Fermi level, and states are counted down to −12 eV, or −17 for Ta 5d. A shell may have gaps between its marks, so its centre is a mean and needn't be a level. Weight in a distant band can pull a mark far out, and the centre too.", "Densities of states are of both spins, and are converged to about 5%, except beside narrow peaks and in dips. Those at the Fermi level are averaged over about 0.1 eV, so beside a steep edge they take in its tail.", "The rest of the states lies in shells that aren't named, such as most elements' outer s, or in no orbital, as between the atoms. Most metals' empty p shells aren't projected on, so their neighbours' counts and shares take in part of that weight.", "These states are calculated without spin–orbit coupling, which would split Au 5d, Ir 5d and Ta 5d."], "values": {"filled_shells": {"Ta 5d": {"electrons_per_atom": 4.0, "centre_eV": -2.64, "lower_mark_eV": -6.1, "upper_mark_eV": -0.4}, "Ir 5d": {"electrons_per_atom": 7.8, "centre_eV": -3.58, "lower_mark_eV": -5.6, "upper_mark_eV": -1.3}, "Au 5d": {"electrons_per_atom": 9.5, "centre_eV": -5.5, "lower_mark_eV": -6.9, "upper_mark_eV": -3.5}}, "states_at_the_fermi_level_per_eV_per_atom": 0.71, "mean_states_per_eV_per_atom_in_ranges_from_the_fermi_level": {"−1.5 to 0 eV": 0.8, "−0.3 to 0 eV": 0.78, "0 to 0.3 eV": 0.64, "0 to 1.5 eV": 0.55}, "shares_at_the_fermi_level_percent": {"Ta 5d": 65, "Ir 5d": 11, "Au 5d": 5, "the rest": 18}, "states_at_the_fermi_level_per_eV_per_atom_of_its_element": {"Ta 5d": 0.92, "Ir 5d": 0.32, "Au 5d": 0.15}}, "structure": {"cell": {"a": 2.849, "c": 8.156}, "sites": [["Ta", "2g", 0, 0, 0.2347], ["Ir", "1c", 0.5, 0.5, 0], ["Au", "1d", 0.5, 0.5, 0.5]], "relaxed_in": "r²SCAN", "starting_structure": "a calculated one from the Alexandria database"}, "ground_state": {"method": "r²SCAN", "program": "our DFT code", "energy_above_hull_meV_per_atom": 69, "magnetic_order": "none"}, "notes_on_the_results": {"notes": ["Within 1.5 eV of the Fermi level the density of states, per eV and atom and averaged over about 0.1 eV, is highest (0.92) at −1.25 eV. Within 1.5 eV of the Fermi level it is lowest (0.42) at +1.25 eV."]}, "run_times": {"this_property": ["Our DFT code, r²SCAN single point with density of states (4 atoms, 720 k-points, 4,232-point k-mesh for the density of states): 13 s on 4 vCPUs (AMD EPYC)."]}}